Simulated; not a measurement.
{"film": "amorphous In–Zn oxide (In:Zn = 2:1)", "defect": "an oxygen vacancy", "method": "Plane-wave PAW DFT in VASP 6.6.1, with the potentials In_d, Ga_d_GW, Zn, O and H, at 450 eV, in a periodic amorphous cell of about 72 metal atoms, made self-consistent at the one k-point (¼, ¼, ¼). Each run begins with a rough one in PBEsol, which in a charged cell gives a BRMIX warning, as it starts from neutral atoms. Every run is a single point at a structure that r²SCAN relaxed in our DFT code, in a cell that a learned potential had quenched. A defect's structure is a minimum from a search about one site. It needn't be the lowest there, nor its charge the stable one. The cell has one defect for about 100 O, and a uniform background cancels any charge. Its O are matched to the perfect film's by the least movement, which also names any vacant site, and a distance from the defect is from the nearest of that site and its H. r²SCAN and LAK are meta-GGAs, and HSE06 is a screened hybrid. A shift is a core electron's binding energy, as XPS sees it, less its element's mean in the perfect cell. An initial-state shift has no hole, and is that of the depth of r²SCAN's 1s level, for the metals too. A shift with the hole comes from the cost in total energy of taking an electron from one atom's O 1s, In 3d, Ga 2p or Zn 2p shell and out of the cell, while the valence electrons relax, without spin, and the atoms and the other core electrons are held. That cost less the 1s level's depth is set against its mean over eight O, or two atoms of that metal, drawn at random from the perfect cell, and the difference is added to the initial-state shift. A defect's cell is aligned with the perfect one on the levels of the half of the atoms that lie furthest from the defect. The atoms described are any hydroxyl's O, the nearest metal to any H on metal and, where electrons are trapped, the nearby metal or pair of metals whose spheres gain most s electrons in r²SCAN. Beside an H, those must also match the metals that hold the electrons in our DFT code. If that leaves no O or no metal, the most changed one is added, which is that within 4 Å whose 1s level the defect moves most, up or down. In, Ga and Zn count as bonded to O within 2.65, 2.35 and 2.5 Å, and to H within 2.45, 2.2 and 2.25, and H to O within 1.3.", "film's_making": "The film is modelled by 8 cubic, periodic and stoichiometric cells of 168 atoms, with no surface and no hydrogen of their own. A learned potential cooled each from a melt, at 30 K/ps from 1,900 to 700 K, at no pressure. Most compositions were cooled more slowly, but those like this one then tend to crystallise. r²SCAN relaxed the cells to zero pressure, though a cube keeps a shear stress of about 1 GPa, and aged them: it put a vacancy (neutral, and +2) or a proton at each O, or a hydride beside each metal atom, relaxed, undid that and relaxed again, and kept any form that was over 0.04 eV lower with no O–O or metal–metal bond. A wider search can still find lower ones. A sputtered or ALD film isn't made so, and its structure may differ.", "known_errors": "An initial-state shift can have the wrong sign beside a defect: in our first 450 or so defects, r²SCAN's hole added 0.4 to 1.0 eV at a hydroxyl, and took 0.3 to 1.0 eV from a metal with trapped electrons, 0.2 ± 0.1 from a hydride's metal and 0.1 ± 0.2 from an O beside a vacancy. Beside a charged defect that was alone, with no free carriers, the shifts would be roughly 0.2 eV higher for each positive charge and lower for each negative one, which can be 100% of them, and that isn't added. The few drawn atoms leave the zero of the shifts with a hole unsure by about 0.04 eV, or 8% of a shift of 0.5 eV. In five defects' cells, a cutoff of 600 eV or four k-points moved r²SCAN's shifts by at most 0.01 eV, or 2% of their mean size. Between gases, such shifts were within about 5% of those of PySCF with all electrons, though each metal had only two or three gases. No larger cell was tried, and no second code has repeated a film.", "lab_check": "Against hydroxyls' measured O 1s shifts in eight crystalline hydroxides and oxyhydroxides, r²SCAN's were 14% (0.16 eV) off on average, mostly too small, which passes our bar of 25%. LAK's and HSE06's were 12% off. In amorphous InGaZnO₄, ZnGa₂O₄ and ZnAl₂O₄, seven separations of O 1s from a metal's line, less the same in that metal's own oxide, were 92% (0.23 eV) off in r²SCAN, which misses that bar, though the sources themselves scatter by 0.1 to 0.3 eV. The shifts of metal–metal bonds in GaSe and InSe had the right sign and were 33% too small, but are too few for a test. No shift at a vacancy or a hydride was checked.", "series": "XPS shifts: oxygen vacancies in amorphous In–Zn oxide (In:Zn = 2:1)", "cell": {"name": "cell 2, site 128", "atoms_with_no_defect": "In48 Zn24 O96", "side_Å": 13.0, "film's_density_g/cm³": 6.48}, "charge": "+2", "metals_about_the_vacant_site_in_the_perfect_film": "In3", "atoms_within_4_Å_of_the_defect_or_described_below,_by_their_numbers_in_this_cell,_xyz_in_Å": "the vacant site: 0.00 0.00 0.00; O 147: -0.80 1.04 1.26; In 17: -1.84 0.78 -0.90; In 20: 1.19 1.20 1.73; O 100: -1.01 -0.68 -2.28; In 22: 0.47 -2.05 -1.58; O 146: 1.96 2.02 -0.07; O 128: -0.43 2.04 -2.11; O 159: -2.97 -0.66 0.45; O 125: 1.73 -0.61 -2.48; In 15: -2.01 -0.29 2.47; O 124: -0.33 -1.75 2.70; Zn 57: 1.50 -2.04 2.05; O 151: 1.40 -2.94 0.20; In 41: 2.96 0.59 -1.27; O 127: 2.37 -0.32 2.33; O 96: -1.14 -3.07 -0.73; Zn 59: 0.44 3.29 -0.94; In 46: 0.23 0.66 -3.61; O 81: 3.67 -0.97 -0.23; O 164: -3.13 2.18 0.07", "atoms": [{"line": "O 1s of atom 147", "is": "the most changed O within 4 Å", "neighbours_(and_how_many_O_each_metal_has)": "In at 2.05 Å (4 O), In at 2.16 Å (6 O), In at 2.38 Å (6 O), In at 2.41 Å (6 O)", "from_the_defect_Å": 1.82, "in_the_perfect_film": "In at 2.09 Å (5 O), In at 2.13 Å (6 O), In at 2.22 Å (6 O), In at 2.23 Å (6 O)", "moved_from_there_Å": 1.35, "initial-state_shift_in_r²SCAN_eV": 0.61, "of_which_the_change_from_the_perfect_film_eV": 0.45, "shift_with_the_hole_eV": {"r²SCAN": 0.46, "LAK": 0.51, "HSE06": 0.5}}, {"line": "In 3d of atom 20", "is": "the most changed metal within 4 Å", "neighbours": "O at 2.02, 2.05, 2.09 and 2.13 Å; nearest metal In at 3.22 Å", "from_the_defect_Å": 2.42, "in_the_perfect_film": "O at 2.09, 2.09, 2.13, 2.14 and 2.24 Å; nearest metal Zn at 3.20 Å", "moved_from_there_Å": 0.28, "initial-state_shift_in_r²SCAN_eV": 0.43, "of_which_the_change_from_the_perfect_film_eV": 0.54, "shift_with_the_hole_eV": {"r²SCAN": 0.4, "LAK": 0.39, "HSE06": 0.46}}], "other_atoms_within_4_Å": {"columns": "the atom (and its neighbours), its distance from the defect in Å, its initial-state shift in r²SCAN, and the change in that from the perfect film, in eV", "rows": ["In 17 (6 O) 2.19 0.09 0.26", "O 100 (In4) 2.58 0.12 0.40", "In 22 (5 O, was 6 O) 2.64 0.54 0.43", "O 146 (In3Zn) 2.82 0.97 0.37", "O 128 (In3Zn) 2.97 0.00 0.17", "O 159 (In4) 3.08 0.26 0.04", "O 125 (In3Zn) 3.08 0.96 0.24", "In 15 (6 O) 3.20 0.09 0.10", "O 124 (InZn3) 3.24 0.35 0.13", "Zn 57 (4 O) 3.26 0.11 0.09", "O 151 (In3Zn) 3.26 0.90 0.18", "In 41 (4 O) 3.27 0.53 0.14", "O 127 (InZn2, was In2Zn2) 3.34 0.10 0.20", "O 96 (In4) 3.36 0.33 0.06", "Zn 59 (4 O) 3.45 -0.04 0.10", "In 46 (6 O) 3.68 -0.28 0.12", "O 81 (In3) 3.81 -0.02 0.12", "O 164 (In4) 3.82 -0.05 -0.05"]}, "initial-state_shifts_in_r²SCAN_of_the_cell's_95_O": {"mean_change_from_the_perfect_film_of_the_12_within_4_Å_eV": 0.19, "greatest_eV": {"here": 0.97, "at_the_same_sites_in_the_perfect_film": 0.72}, "number_over_+0.8_eV": {"here": 3, "at_the_same_sites_in_the_perfect_film": 0}}, "rough_addition_to_the_shifts_beside_the_defect_if_it_were_alone,_with_no_background_or_free_carriers,_as_a_point_charge_in_the_film's_calculated_static_permittivity_eV": 0.36, "mean_seconds_for_one_hole_on_16_vCPUs,_with_the_last_two_starting_from_r²SCAN's_orbitals": {"the start in PBEsol": 212, "r²SCAN": 389, "LAK": 462, "HSE06": 2070}, "run_times": ["r²SCAN ground state, with core levels and field gradients, in VASP, 2 runs (167 to 168 atoms): 731 to 851 s each on 16 vCPUs (AMD EPYC).", "single points with a core hole in r²SCAN, then LAK, then HSE06, in VASP, 2 runs (167 atoms): 2,965 to 3,306 s each on 16 vCPUs (AMD EPYC, Intel Xeon).", "LAK ground state, with core levels and field gradients, in VASP (167 atoms): 1,009 s on 16 vCPUs (AMD EPYC).", "HSE06 ground state, with core levels and field gradients, in VASP (167 atoms): 2,717 s on 16 vCPUs (AMD EPYC)."]}